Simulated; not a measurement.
{"formula": "BaGd2Mn2O7", "space_group": "P4_2/mnm", "property": "plasma frequency and Fermi velocity", "method": {"name": "r²SCAN+U (U = 1.7 eV on Mn)", "program": "The DFT code and BoltzTraP2 26.3.1", "known_error": "In our tests on 28 metals, its plasma frequencies missed the measured ones by 13% in the median and were mostly too high, most of all in the magnets Fe and FeSn, at 1.7 and 2.6 times the measured."}, "notes": ["BoltzTraP2 interpolated the bands from 6013 irreducible k-points. The sums over the Fermi surface are at 300 K, without spin–orbit coupling. The plasma frequency is Drude's, unscreened. All electrons are taken to have one mean free path λ, which isn't calculated. Correlations that make electrons heavier are left out.", "These figures depend on the U, and this method can leave a real Mott insulator metallic.", "These are the figures of the magnetic order that is given, and can change much with that order.", "The remaining notes are on the crystal's structure and ground state.", "r²SCAN+U can choose the wrong magnetic order, or give one to a crystal that really has none."], "caution": "Some of these results are doubtful; see the notes after them.", "values": {"plasma_frequency_eV": 2.09, "rms_fermi_velocity_1e5_m_per_s": 4.91, "resistivity_times_mean_free_path_1e-16_ohm_m2": 58.6, "lowest_plasma_frequency_eV": 0.03, "highest_plasma_frequency_eV": 2.57, "resistivity_times_mean_free_path_along_best_axis_1e-16_ohm_m2": 39.1, "resistivity_times_mean_free_path_along_worst_axis_1e-16_ohm_m2": null}, "structure": {"cell": {"a": 5.568, "c": 19.903}, "sites": [["Ba", "4f", 0.2446, 0.2446, 0], ["Gd", "8j", 0.2276, 0.2276, 0.1833], ["Mn", "8j", 0.246, 0.246, 0.3975], ["O", "4e", 0, 0, 0.0981], ["O", "4e", 0, 0, 0.3761], ["O", "4g", 0.2706, 0.7294, 0], ["O", "8h", 0, 0.5, 0.1118], ["O", "8j", 0.3053, 0.3053, 0.2903]], "relaxed_in": "r²SCAN+U (U = 1.7 eV on Mn)", "starting_structure": "a measured one from the Crystallography Open Database"}, "ground_state": {"method": "r²SCAN+U", "program": "dft", "energy_above_hull_meV_per_atom": 3, "magnetic_order": "antiferromagnetic", "kind_of_order_is_decided_in_this_method": false}, "notes_on_the_results": {"notes": ["The plasma frequency is 2.57 eV in the ab plane and 0.03 along c, with a root mean square of 2.09. On their own k-mesh, these sums have 0.090 states per eV and atom at the Fermi level.", "The resistivity times λ is 39.1 × 10⁻¹⁶ Ω m² in the ab plane and over 100000 along c, with a harmonic mean of 58.6. A product of over 999 isn't given as a value, since it is only rough, and the k-mesh's noise can make it far too low.", "A plasma frequency under 0.2 eV may be mostly the k-mesh's noise.", "The remaining notes are on the crystal's structure and ground state.", "The magnetic order is undecided, since the lowest states are too close to rank with confidence.", "The crystal comes out as a metal with its U, which suits insulators: a U favours moments, and an order of charges or orbitals that would open a gap can be missed."]}, "run_times": {"this_property": ["r²SCAN+U single point with band energies, 70 runs (48 atoms, 243 k-points, spin-polarised): from 96 s (bands at 38 k-points) to 14 min (bands at 194 k-points) on 16 vCPUs, summing to 6.8 h.", "BoltzTraP2, band interpolation and Boltzmann transport, 6 runs (48 atoms, 8 bands): from 2 s (38 irreducible k-points) to 59 s (2,890 irreducible k-points) on 4 vCPUs (AMD EPYC), summing to 78 s.", "BoltzTraP2, band interpolation and Boltzmann transport (48 atoms, 8 bands, 6,013 irreducible k-points): 2.0 min on 32 vCPUs (AMD EPYC).", "Together these used 110 vCPU-hours."]}}